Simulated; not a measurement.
{"formula": "MoP2O8", "space_group": "P2_12_12", "property": "one free layer's structure and bands, and the energy to peel it off the crystal", "method": {"name": "r²SCAN+rVV10, with HSE06 for the gap that is marked so", "program": "dft", "known_error": "In our tests its exfoliation energies lay within the wide scatter of measurements for three crystals and 35% under the one measurement for a fourth, the gaps of 11 monolayers were on average a fifth narrower than tunnelling spectra give on a substrate (which itself narrows them), and the ionisation energies of three dichalcogenides were within 0.15 eV of the usual values on a substrate, so that with the narrow gaps their affinities came out 0.4 to 0.6 eV too large, while wide-gap BN's ionisation energy was 1.5 eV too small. Those tests were all without HSE06."}, "notes": ["X lies along the layer's a, and Y along its b.", "The layer's values leave out spin–orbit coupling.", "The shortest contact between the crystal's layers is O–O.", "The layer was relaxed with about 14 Å of vacuum between its images, keeping its symmetry, and wasn't tested for distortions or unstable vibrations. Its cell is converged to about 0.3% by its stress, with any steps made between relaxations in fixed cells.", "The space group and the ground state are the bulk crystal's, as are the sizes of the errors in the later notes, though their warnings about the method hold for the layer too.", "The remaining notes are on the crystal's structure and ground state.", "In a wide-gap oxide of Ti, V, Nb, Ta, Mo or W, the gap in r²SCAN+rVV10 is typically 0 to 15% below the measured edge of absorption, by our tests."], "caution": "Some of these results are doubtful; see the notes after them.", "structure": {"free_layer": {"layer_group_in_its_standard_setting": "p2_12_12", "cell": {"a": 4.897, "b": 7.312, "gamma": 90.0}, "columns": ["element", "x", "y", "height_Å"], "atoms": [["Mo", 0.0, 0.0, -2.213], ["Mo", 0.5, 0.5, 2.213], ["P", 0.2571, 0.3872, -1.069], ["P", 0.7429, 0.6128, -1.069], ["P", 0.2429, 0.8872, 1.069], ["P", 0.7571, 0.1128, 1.069], ["O", 0.2109, 0.8864, -3.233], ["O", 0.7891, 0.1136, -3.233], ["O", 0.2522, 0.2094, -1.816], ["O", 0.7478, 0.7906, -1.816], ["O", 0.5, 0.5, -1.718], ["O", 0.0, 0.5, -1.56], ["O", 0.2204, 0.8782, -0.408], ["O", 0.7796, 0.1218, -0.408], ["O", 0.2796, 0.3782, 0.408], ["O", 0.7204, 0.6218, 0.408], ["O", 0.5, 0.0, 1.56], ["O", 0.0, 0.0, 1.718], ["O", 0.2478, 0.7094, 1.816], ["O", 0.7522, 0.2906, 1.816], ["O", 0.2891, 0.3864, 3.233], ["O", 0.7109, 0.6136, 3.233]], "relaxed_in": "r²SCAN+rVV10"}, "bulk_crystal": {"cell": {"a": 4.89, "b": 7.315, "c": 7.616}, "sites": [["Mo", "2a", 0, 0, 0.2112], ["P", "4c", 0.2434, 0.8875, 0.6406], ["O", "2a", 0, 0, 0.7256], ["O", "2b", 0, 0.5, 0.2941], ["O", "4c", 0.2144, 0.8886, 0.0766], ["O", "4c", 0.2214, 0.8792, 0.4466], ["O", "4c", 0.2515, 0.2079, 0.2644]], "relaxed_in": "r²SCAN+rVV10", "starting_structure": "a calculated one from the Alexandria database"}}, "values": {"exfoliation_energy_meV_per_Å2": 19.8, "exfoliation_energy_meV_per_atom": 32, "layer_band_gap_eV": 4.0, "layer_gap_is_direct": null, "layer_least_direct_gap_eV": 4.0, "layer_least_direct_gap_at": "X", "layer_band_gap_hse06_eV": 5.25, "layer_ionisation_energy_eV": 9.04, "layer_electron_affinity_eV": 5.04, "layer_magnetic_order": "none", "layer_thickness_between_outermost_nuclei_Å": 6.47, "layer_strain_when_freed_percent": {"least": 0.0, "greatest": 0.2}, "layer_spacing_in_the_crystal_Å": 7.62, "shortest_contact_between_layers_Å": 2.92}, "ground_state": {"method": "r²SCAN+rVV10", "program": "dft", "energy_above_hull_meV_per_atom": 0, "magnetic_order": "none"}, "notes_on_the_results": {"notes": ["The layer's gap comes out indirect, with its valence top at Γ and its conduction bottom at X, but by under 0.1 eV, too little for the method to settle.", "In HSE06, by the DFT code, at the same positions and without spin–orbit coupling, the layer's gap is 5.25 eV, direct or nearly so. The crystal's gap in HSE06 is 5.21 eV."]}, "run_times": {"this_property": ["r²SCAN+rVV10 single point, 7 runs (22 atoms): from 20 s to 37 s (both of those: 80 k-points) on 4 vCPUs (AMD EPYC), summing to 3.1 min.", "r²SCAN+rVV10 single point, 2 runs (22 atoms, 80 k-points): 11 s each on 16 vCPUs (AMD EPYC).", "r²SCAN+rVV10 relaxation in a fixed cell, 4 runs (22 atoms, 20 k-points, cell with vacuum): from 14 s (6 steps) to 17 s (8 steps) on 16 vCPUs (AMD EPYC), summing to 61 s.", "r²SCAN+rVV10 single point with band energies, 2 runs (22 atoms, 20 k-points, cell with vacuum): 15 s (bands at 40 k-points) and 26 s (bands at 42 k-points) on 16 vCPUs (AMD EPYC).", "HSE06 single point with band energies (22 atoms, 12 k-points, bands at 2 k-points, cell with vacuum): 26 s on 32 vCPUs (AMD EPYC).", "HSE06 single point with band energies (22 atoms, 24 k-points, bands at 3 k-points): 25 s on 16 vCPUs (AMD EPYC).", "Together these used 66 vCPU-minutes."]}}